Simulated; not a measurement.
{"formula": "Mo3Al2C", "space_group": "P4_132", "property": "dilute substitutional solute", "of": {"solute": "Co"}, "method": {"name": "r²SCAN supercell, relaxed in a fixed cell and corrected for its strain", "program": "dft", "known_error": "In pure non-magnetic metals, plain r²SCAN missed 22 measured heats of solution by 0.13 eV on average and up to 0.5, 32 changes of volume by 0.6 Å³ and up to 3.8, with transition metals' the worst, and 18 bindings with a vacancy by 0.07 eV and up to 0.2, and all three heats at saturation were 0.3 to 0.7 eV too high; no compound was checked."}, "notes": ["One atom of Co took the place of one of Al or Mo or C in a supercell of 48 atoms that repeats every 9.7 Å, and the atoms were relaxed in the fixed cell. Each of three unlike sites was calculated."], "values": {"replaces": "Al", "heat_of_solution_from_its_element_eV": -0.56, "chemical_potential_of_the_replaced_atom_for_that_heat_from_its_element_eV": -0.44, "heat_of_solution_at_saturation_eV": 0.08, "change_of_volume_Å3_per_solute_atom": -3.4, "solute_moment_μB": 0.7}, "structure": {"cell": {"a": 6.853}, "sites": [["Mo", "12d", 0.125, 0.2015, 0.4515], ["Al", "8c", 0.0668, 0.0668, 0.0668], ["C", "4a", 0.375, 0.375, 0.375]], "relaxed_in": "r²SCAN", "starting_structure": "a calculated one from the Materials Project"}, "ground_state": {"method": "r²SCAN", "program": "dft", "energy_above_hull_meV_per_atom": 61, "magnetic_order": "none"}, "notes_on_the_results": {"notes": ["Its heat of solution on Al is −0.56 eV, counted from ferromagnetic fcc Co (space group Fm-3m, lower in r²SCAN than its usual form), so dissolving it gives off heat. By these energies the host lies above a mixture of other phases, and so can't grow in equilibrium. The conditions that those would set stand in for its growth, with a chemical potential, counted from the element at 0 K, of −0.44 eV for Al. The heat would be 0.47 eV on Mo and 2.12 eV on C. At saturation the heat on Al is 0.08 eV, with chemical potentials, counted from the elements at 0 K, of −0.64 eV for Co and −0.44 eV for Al, in equilibrium with solid Mo₃Al from the Materials Project, solid Mo₃Al₈ from the Materials Project and solid CoAl from the Materials Project. The higher the heat at saturation, the less dissolves. The host lies 61 meV per atom above its competing phases of other formulas, and is taken as level with them for the chemical potentials, which is a convention: setting them by the host and some of those phases could move a heat by many times that much. r²SCAN puts the magnetic metal Co too low in energy beside many of its compounds, so a heat that is counted from it may be some tenths of an eV too high, above all where the solute loses its moment.", "With the Co on Al, relaxing moves the nearest atoms: 3 Al by 0.19 Å inwards; 9 Mo by between 0.01 Å inwards and 0.09 Å outwards. The Co ends 0.03 Å off the site, and as nearest neighbours has 3 Al at 2.37 Å and 9 Mo at 2.79 to 3.00 Å. By the cell's stress and the host's bulk modulus, each atom of Co would shrink the crystal by 3.4 Å³, or 25% of a mean atom's volume. The solute is set against the supercell relaxed without it, which lies 0.06 eV under the undistorted crystal. The Co has a moment of 0.73 μB. A real solute's may fluctuate or be screened, which this calculation can't show, and its size and heat depend on it. The cell has a net moment of 0.63 μB, along the solute's.", "On Mo the Co would change the volume by −4.5 Å³, has a moment of 1.23 μB, and has 2 C at 2.04 Å. On C it would change the volume by +12.0 Å³, has next to no moment, and has 6 Mo at 2.34 Å.", "No site between the atoms was calculated. Each cell was relaxed again after the Co had been pushed 0.3 Å off its place, so that no symmetry could hold it. That gained no more than 0.02 eV. A lower form may still have been missed. Zero-point motion and the entropy of vibrations are left out."]}, "run_times": {"this_property": ["Choice of a supercell: 2 s on 16 vCPUs (AMD EPYC).", "r²SCAN single point (24 atoms, 432 k-points): 35 s on 4 vCPUs (Intel Xeon 6975P-C).", "r²SCAN single point, 10 runs: from 13 s (24 atoms, 432 k-points) to 7.9 min (48 atoms, 6×6×6 k-mesh, spin-polarised) on 16 vCPUs, summing to 16 min.", "r²SCAN relaxation in a fixed cell, 12 runs (48 atoms, 3×3×3 k-mesh): from 18 s (5 steps) to 2.2 min (spin-polarised, 7 steps) on 16 vCPUs (AMD EPYC), summing to 11 min.", "Together these used 7.4 vCPU-hours.", "Its runs, timed or not, include those on the perfect crystal, but not any shared ones behind its elements' energies and its competing phases."]}}